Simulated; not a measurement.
{"formula": "Ti2In0.25Ga0.75N", "space_group": "P6_3/mmc", "property": "random alloy", "of": {"alloy": "Ti2In1-xGaxN", "x": 0.75}, "method": {"name": "r²SCAN on a special quasirandom cell of 64 atoms, at 0 K and without the entropy of mixing", "program": "The DFT code, and icet 4.0 for the arrangement", "known_error": "We have no test on such alloys, and in our tests on six alloys of two metals, the mixing energy missed the measured or fitted one by 17 meV per atom on average, and by 48 in Cu–Au."}, "notes": ["Neither end member was found to have moments, and the cell was calculated without spin.", "The cell holds only 4 In atoms, so it is a rough stand-in for a random alloy.", "The distances are means over each shared site's 12 nearest atoms.", "Our list of phases has no other structure of this formula, so none was compared."], "values": {"mixing_energy_meV_per_atom": 8.1, "interaction_parameter_eV_per_shared_site": 0.172, "formation_energy_eV_per_atom": -1.289, "density_g_per_cm3": 5.98, "volume_Å3_per_atom": 13.25, "volume_above_vegards_law_percent": 0.0, "mean_nearest_neighbour_distances_Å": {"Ti–In": 2.86, "Ti–Ga": 2.81, "In–In": 3.07, "In–Ga": 3.03, "Ga–Ga": 2.99}}, "structure": {"cell": {"a": 3.012, "c": 13.488}, "sites": [["Ti", "4f", "1/3", "2/3", 0.585], [{"In": 0.25, "Ga": 0.75}, "2c", "1/3", "2/3", 0.25], ["N", "2a", 0, 0, 0]], "relaxed_in": "r²SCAN", "starting_structure": "one between the relaxed Ti2InN and Ti2GaN, both begun in the structure of Ti2InN, which is a calculated one from the Materials Project"}, "ground_state": {"method": "r²SCAN", "program": "dft", "energy_above_hull_meV_per_atom": 8}, "notes_on_the_results": {"notes": ["The mixing energy takes the end members on the cell's own k-points, and would be 8.1 meV per atom with them on their usual meshes. In our tests on small cells of metals, the k-points left errors of up to 4 meV per atom in the mixing energy.", "The structure is the supercell's average, in Ti2InN's symmetry, and the atoms lie up to 0.07 Å from its sites. A learned potential took the relaxation's first steps, and DFT finished it.", "The formation energy is relative to ω-Ti (lower in r²SCAN than its usual form), α-Ga, tetragonal In and N₂ molecules."]}, "run_times": {"this_property": ["r²SCAN single point, 16 runs (8 atoms): from 3 s (432 k-points, light settings) to 79 s (432 k-points, spin-polarised, light settings) on 4 vCPUs, summing to 7.4 min.", "r²SCAN single point, 3 runs: from 10 s (16 atoms, 216 k-points, spin-polarised, light settings) to 16 min (64 atoms, 120 k-points) on 16 vCPUs (AMD EPYC), summing to 17 min.", "r²SCAN relaxation, 2 runs (8 atoms, 432 k-points): 14 s (5 steps) and 33 s (6 steps) on 4 vCPUs (AMD EPYC).", "r²SCAN relaxation (64 atoms, 60 k-points, 5 steps): 30 min on 16 vCPUs (AMD EPYC).", "r²SCAN single point with band energies, 2 runs (8 atoms, 507 k-points): 9 s (bands at 164 k-points) and 9 s (bands at 174 k-points) on 4 vCPUs (AMD EPYC).", "The learned potential PET-MAD, first guess at the structure, which DFT may not use (8 atoms): 14 s on 4 vCPUs (AMD EPYC).", "The learned potential PET-MAD, relaxations of the shaken end members, with the choice of their supercell, 2 runs: 35 s (64 atoms) and 64 s (120 atoms) on 4 vCPUs (AMD EPYC).", "HSE06 single point with band energies, 2 runs (8 atoms, 162 k-points, bands at 7 k-points): 68 to 83 s each on 16 vCPUs (AMD EPYC).", "icet and the learned potential PET-MAD, search for a special quasirandom structure, and its relaxation to start DFT from (64 atoms): 22 s on 4 vCPUs (Intel Xeon).", "Together these used 14 vCPU-hours.", "Its runs, timed or not, include those on its pure end members."]}}